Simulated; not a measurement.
{"formula": "Pt2NiGe", "space_group": "P4/mmm", "property": "magnetic ordering temperature, exchange couplings and magnons", "method": {"name": "r²SCAN linear response, with a classical Monte Carlo", "program": "The DFT code and UppASD 6.0.2"}, "notes": ["The spins are turned slightly, with all the electrons free to relax, and the energy is mapped on E = −Σ J e·e over pairs of unit vectors, so a positive J favours parallel spins.", "The Curie–Weiss temperature is much rougher than an ordering temperature, and can have the wrong sign where couplings compete.", "A coupling's neighbours are the number of such pairs that an atom of its first site has, on average.", "The values leave out spin–orbit coupling."], "caution": "Some of these results are doubtful; see the notes after them.", "structure": {"cell": {"a": 3.872, "c": 3.699}, "sites": [["Pt", "2e", 0, 0.5, 0.5], ["Ni", "1a", 0, 0, 0], ["Ge", "1c", 0.5, 0.5, 0]], "relaxed_in": "r²SCAN", "starting_structure": "a calculated one from the Alexandria database"}, "values": {"neel_temperature_K": 291, "mean_field_temperature_K": 342, "curie_weiss_temperature_K": -4.6, "model_keeps_the_order": true, "magnon_bandwidth_meV": 489, "fastest_magnon_speed_km_per_s": 110, "mean_spins_with_what_they_induce_μB": {"Ni": 0.59}, "chief_couplings": [{"pair": "Ni–Ni", "distance_Å": 3.7, "neighbours": 2, "spins": "opposed", "J_meV": -3.09}, {"pair": "Ni–Ni", "distance_Å": 3.87, "neighbours": 4, "spins": "opposed", "J_meV": -6.86}, {"pair": "Ni–Ni", "distance_Å": 5.35, "neighbours": 8, "spins": "parallel", "J_meV": 6.55}, {"pair": "Ni–Ni", "distance_Å": 5.48, "neighbours": 4, "spins": "parallel", "J_meV": -2.72}, {"pair": "Ni–Ni", "distance_Å": 6.61, "neighbours": 8, "spins": "opposed", "J_meV": -1.88}, {"pair": "Ni–Ni", "distance_Å": 10.71, "neighbours": 8, "spins": "parallel", "J_meV": 0.78}]}, "ground_state": {"method": "r²SCAN", "program": "dft", "energy_above_hull_meV_per_atom": 61, "magnetic_order": "antiferromagnetic"}, "notes_on_the_results": {"notes": ["In this calculation it is a metal.", "All of one atom's couplings add up to: Ni +88.5 meV. In such a sum each counts as positive where it favours this order. The model fades them out between 12 and 24 Å, and each sum is of the faded ones, though the chief couplings are given whole. In the model, parallel spins lie 45 meV per spin above this order, with the structure held.", "In the model this order is stable against every small turn, so no spiral, canting or other order lies lower.", "Moments this small change their size as they turn, which the model leaves out, so the temperatures may be wrong by a factor of two or more.", "The magnons are from linear spin-wave theory without anisotropy. The higher magnons would be broadened by the electrons' spin flips. The model holds these small moments at a fixed size, so its magnons may be far off.", "The response is on a k-mesh of 729 points, with a smearing of 0.1 eV.", "A metal's distant couplings converge slowly. In our test on 142 metals of up to 16 atoms, by the force theorem, a k-mesh 1.5 times as fine, with the couplings faded out by 36 Å, changed the mean-field temperature by a median 1%. It changed those stiffnesses and magnon speeds that we would give as values by a median 3%, and one in ten by over 14%, and it reversed the order's stability against small turns in 9 of the metals.", "The remaining notes are on the crystal's structure and ground state.", "Another structure of this formula, one from the Materials Project in space group Fmmm, lies 45 meV per atom below the crystal.", "Only some starts reach its moments, and DFT often gives such a metal moments that the real one lacks, so this one's may not be real."]}, "run_times": {"this_property": ["r²SCAN single point (8 atoms, 5×5×5 k-mesh, spin-polarised, light settings): 4 s on 4 vCPUs (AMD EPYC).", "r²SCAN single point with exchange couplings (8 atoms, 9×9×9 k-mesh, spin-polarised): 4.0 min on 8 vCPUs (Intel Xeon).", "UppASD, classical Heisenberg Monte Carlo temperature scan with the model's ground state and spin waves (2 spins and 1,044 couplings per cell, supercells of some thousands of spins): 7.2 min on 2 vCPUs (Intel Xeon).", "Together these used 47 vCPU-minutes."]}}